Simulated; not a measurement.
{"formula": "Pd12ZnAl3", "space_group": "P4/mmm", "property": "relaxed structure and formation energy", "method": {"name": "r²SCAN", "program": "dft", "known_error": "On alloys and other crystals with few anions or none in our tests, it missed measured formation enthalpies by 0.05 eV per atom and volumes by 1.5% on average. Its competing phases and elements may have used any of our builds. Put on one zero, their energies agreed within 0.13 meV per atom in nine of ten, but about one magnetic run in fifty ended in another state."}, "notes": ["A learned potential took the relaxation's first steps, and DFT finished it. No distortion of lower symmetry was looked for, except any that an order of spins or orbitals brings, so the crystal may be unstable against one.", "The hull is built from a list of measured and predicted phases of these elements, in the same method. Most of those were relaxed by a learned potential and then loosely by DFT, which in a few left the potential's cell as it was.", "In our tests the cohesive energies of 22 transition metals missed by 0.4 eV per atom on average, and a compound carries its elements' errors in proportion.", "The states at the Fermi level are averaged over about 0.1 eV.", "A label such as Pd1 counts that element's sites, in the structure's order.", "The formation energy is relative to fcc Pd (ferromagnetic in r²SCAN, unlike the real metal; the moments lower that metal by about 10 meV per Pd atom), hcp Zn and fcc Al.", "Our list of phases has no other structure of this formula, so none was compared."], "structure": {"cell": {"a": 3.873, "c": 15.483}, "sites": [["Pd", "1a", 0, 0, 0], ["Pd", "1b", 0, 0, 0.5], ["Pd", "2g", 0, 0, 0.2509], ["Pd", "4i", 0, 0.5, 0.1264], ["Pd", "4i", 0, 0.5, 0.3751], ["Zn", "1c", 0.5, 0.5, 0], ["Al", "1d", 0.5, 0.5, 0.5], ["Al", "2h", 0.5, 0.5, 0.2486]], "relaxed_in": "r²SCAN", "before_relaxation": {"source": "a calculated one from the Alexandria database", "space_group": "P4/mmm", "cell": {"a": 3.917, "c": 15.554}, "sites": [["Pd", "1a", 0, 0, 0], ["Pd", "1b", 0, 0, 0.5], ["Pd", "2g", 0, 0, 0.2511], ["Pd", "4i", 0, 0.5, 0.1268], ["Pd", "4i", 0, 0.5, 0.3752], ["Zn", "1c", 0.5, 0.5, 0], ["Al", "1d", 0.5, 0.5, 0.5], ["Al", "2h", 0.5, 0.5, 0.249]]}}, "values": {"formation_energy_eV_per_atom": -0.53, "energy_above_hull_meV_per_atom": 54, "cohesive_energy_eV_per_atom": 4.37, "band_gap_eV": 0.0, "states_at_fermi_level_per_eV_per_atom": 0.8, "unenhanced_sommerfeld_coefficient_mJ_per_K2_per_mol_of_atoms": 1.87, "density_g_per_cm3": 10.18, "volume_Å3_per_atom": 14.52, "magnetic_order": "none", "dimensions_of_bonding": 3, "is_polar": false, "nearest_neighbours_Å": {"Pd–Al": 2.71, "Pd–Pd": 2.73, "Pd–Zn": 2.74}, "neighbours": {"Pd1": "4 Zn at 2.74 Å and 8 Pd at 2.75 Å [cuboctahedron]", "Pd2, Pd3 and Pd5": "8 Pd at 2.73 to 2.74 Å and 4 Al at 2.74 to 2.75 Å [cuboctahedron]", "Pd4": "2 Al at 2.71 Å, 8 Pd (2 at 2.73, 4 at 2.74 and 2 at 2.75 Å) and 2 Zn at 2.75 Å [cuboctahedron]", "Zn": "12 Pd (4 at 2.74 and 8 at 2.75 Å) [cuboctahedron]", "Al1 and Al2": "12 Pd at 2.71 to 2.75 Å [cuboctahedron]"}, "shortest_distances_of_other_pairs_Å": {"Zn–Al": 3.85, "Zn–Zn": 3.87, "Al–Al": 3.87}, "lowest_mixture_of_other_formulas": [{"formula": "Pd13Al5", "space_group": "C2/m", "share_of_atoms": 0.469, "formation_energy_eV_per_atom": -0.714, "structure_is_by_analogy": true}, {"formula": "Pd5Al", "space_group": "Pnma", "share_of_atoms": 0.344, "formation_energy_eV_per_atom": -0.463, "structure_is_from": "the Materials Project"}, {"formula": "Pd2Zn", "space_group": "Pnma", "share_of_atoms": 0.188, "formation_energy_eV_per_atom": -0.48, "structure_is_from": "the Materials Project"}], "energy_above_that_mixture_meV_per_atom": 54}, "notes_on_the_results": {"notes": ["No lower state came from starting with parallel or opposed spins."]}, "run_times": {"relaxation_and_ground_state": ["The learned potential PET-MAD, first guess at the structure, which DFT may not use (16 atoms): 13 s on 4 vCPUs (AMD EPYC).", "r²SCAN single point, 2 runs (16 atoms): 19 s (36 k-points, spin-polarised) and 26 s (243 k-points, light settings) on 4 vCPUs (Intel Xeon).", "r²SCAN single point, 13 runs (16 atoms): from 7 s to 21 s (both of those: 243 k-points, spin-polarised, light settings) on 16 vCPUs, summing to 2.8 min.", "r²SCAN relaxation, 2 runs (16 atoms, 5 steps): 13 s (196 k-points) and 51 s (864 k-points) on 16 vCPUs.", "r²SCAN single point with band energies (16 atoms, 196 k-points, bands at 111 k-points): 11 s on 16 vCPUs (AMD EPYC).", "Together these used 68 vCPU-minutes."]}}